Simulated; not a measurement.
{"formula": "Mg2AlTaN4", "space_group": "Pmn2_1", "property": "lattice thermal conductivity", "of": {"temperature_K": 300}, "method": {"name": "the phonons' Boltzmann equation with three-phonon, four-phonon and isotope scattering, and wave-like tunnelling between branches, on forces from r²SCAN", "program": "The DFT code, phono3py 4.13 and FourPhonon 1.3, with our own scripts for the force constants", "known_error": "In our test of r²SCAN near 300 K on 44 crystals that are bonded in three dimensions, it lay typically 13% above single crystals' measured values and 50% above polycrystals', and one in ten was off by a factor of 2."}, "notes": ["The conductivity is a mean over directions, for the perfect lattice as it is at 0 K, whether or not that survives to this temperature.", "The force constants were fitted to the forces in 86 randomly displaced supercells, with Born charges found by perturbation theory with r²SCAN.", "The strongest bonds set the cubic forces' share, which says little of a loosely held atom.", "The carriers' medians are weighted by the heat that each mode carries, and that of the free path needn't be the product of the other two. These medians follow whichever modes still carry the heat, so more scattering can raise them.", "Branches are counted from the lowest at each wavevector.", "The phonons' mesh has 441 wavevectors, and a listed mode's share of the heat is that of all its equivalent wavevectors together. The modes nearest Γ also stand for the longer waves that the mesh misses, so their shares, and those of the lowest frequencies, depend on the mesh.", "The grains' walls are taken to scatter every phonon. The values by axis within one grain include tunnelling.", "The crystal is taken as perfectly ordered, and any mixing of its elements on one kind of site, as in a solid solution, would usually lower the conductivity, and greatly if their masses differ widely.", "Wavevectors q are in the reciprocal axes of the conventional cell.", "The values leave out spin–orbit coupling.", "The remaining notes are on the crystal's structure and ground state.", "The gap in r²SCAN is typically 20 to 30% too narrow, by our tests."], "structure": {"cell": {"a": 6.572, "b": 5.822, "c": 5.156}, "sites": [["Mg", "4b", 0.2498, 0.1669, 0], ["Al", "2a", 0, 0.3327, 0.4915], ["Ta", "2a", 0, 0.6586, 0.9934], ["N", "2a", 0, 0.3492, 0.1252], ["N", "2a", 0, 0.6388, 0.6194], ["N", "4b", 0.2466, 0.1827, 0.589]], "relaxed_in": "r²SCAN", "starting_structure": "a calculated one from the Alexandria database"}, "values": {"conductivity_W_per_m_K": 48, "conductivity_by_axis_W_per_m_K": {"a": 53, "b": 42, "c": 49}, "isotopically_pure_conductivity_W_per_m_K": 49, "conductivity_in_100_nm_grains_W_per_m_K": 15, "conductivity_by_axis_within_one_100_nm_grain_W_per_m_K": {"a": 16, "b": 11, "c": 17}, "frequency_below_which_heat_is_carried_in_100_nm_grains_cm-1": {"50%": 109, "90%": 310}, "percent_of_heat_by_the_lowest_three_branches_in_100_nm_grains": 58, "lattice_thermal_diffusivity_mm2_per_s": 21, "isochoric_heat_capacity_MJ_per_m3_K": 2.31, "heat_carriers": {"median_free_path_nm": 380, "median_speed_km_per_s": 3.6, "median_lifetime_ps": 85, "percent_of_heat_capacity_that_carries_half_the_heat": 0.73}, "frequency_below_which_heat_is_carried_cm-1": {"50%": 67, "90%": 148}, "percent_of_heat_by_frequency_cm-1": {"0 to 50": 28, "50 to 100": 48, "100 to 150": 14, "150 to 200": 0, "200 to 250": 3, "250 to 300": 3, "over 300": 4}, "percent_of_heat_by_branch": {"1": 30, "2": 34, "3": 21, "4": 3, "5": 2, "6": 1, "7 to 48": 10}, "modes_that_carry_the_most_heat": [{"branch": 3, "at": "q = (1/7, 0, 0)", "equivalent_wavevectors": 2, "frequency_cm-1": 53, "speed_km_per_s": 7.0, "lifetime_ps": 210, "percent_of_heat": 3.6}, {"branch": 2, "at": "q = (1/7, 1/7, 1/9)", "equivalent_wavevectors": 8, "frequency_cm-1": 51, "speed_km_per_s": 3.9, "lifetime_ps": 200, "percent_of_heat": 3.5}, {"branch": 1, "at": "q = (1/7, 1/7, 0)", "equivalent_wavevectors": 4, "frequency_cm-1": 42, "speed_km_per_s": 3.8, "lifetime_ps": 280, "percent_of_heat": 2.7}, {"branch": 3, "at": "q = (0, 1/7, 0)", "equivalent_wavevectors": 2, "frequency_cm-1": 57, "speed_km_per_s": 6.7, "lifetime_ps": 140, "percent_of_heat": 2.6}, {"branch": 2, "at": "q = (1/7, 0, 1/9)", "equivalent_wavevectors": 4, "frequency_cm-1": 38, "speed_km_per_s": 3.8, "lifetime_ps": 270, "percent_of_heat": 2.4}, {"branch": 2, "at": "q = (0, 1/7, 1/9)", "equivalent_wavevectors": 4, "frequency_cm-1": 39, "speed_km_per_s": 3.6, "lifetime_ps": 280, "percent_of_heat": 2.4}, {"branch": 1, "at": "q = (0, 0, 1/9)", "equivalent_wavevectors": 2, "frequency_cm-1": 28, "speed_km_per_s": 3.9, "lifetime_ps": 450, "percent_of_heat": 2.4}, {"branch": 2, "at": "q = (0, 0, 1/9)", "equivalent_wavevectors": 2, "frequency_cm-1": 28, "speed_km_per_s": 3.9, "lifetime_ps": 440, "percent_of_heat": 2.3}], "heat_capacity_weighted_anharmonic_linewidth_percent_of_frequency": 0.45, "cubic_forces_at_classical_thermal_displacements_percent_of_harmonic": 14, "four_phonon_percent_of_heat_carrying_phonons_scattering": 2, "tunnelling_percent_of_conductivity": 0}, "ground_state": {"method": "r²SCAN", "program": "dft", "energy_above_hull_meV_per_atom": 54, "magnetic_order": "none"}, "notes_on_the_results": {"notes": ["The conductivity would be 2% higher without four-phonon scattering, and 1% lower in the relaxation-time approximation.", "Our own correction for the longest sound waves, which phono3py's mesh samples poorly, gives 17% of the conductivity.", "By the fitted force constants, the lowest optical mode at Γ is 123 cm⁻¹, moving the atoms mostly along a, with 80% of its kinetic energy on Ta and 11% on N; and the lowest mode of the waves that double the cell, at q = (0, 1/2, 0), is 71 cm⁻¹, moving the atoms mostly along a, with 65% of its kinetic energy on Ta, 16% on N and 10% on Mg. A mode can be low because its atoms are heavy, so these shares needn't show which atom is held most loosely.", "A separate calculation of its harmonic spectrum, by frozen waves, found no imaginary mode at its own wavevectors."]}, "run_times": {"this_property": ["Drawing of randomly displaced supercells: 2 s on 4 vCPUs (AMD EPYC).", "r²SCAN single point, 62 runs: from 5 s (64 atoms, 6 k-points) to 22 s (80 atoms, 4 k-points) on 16 vCPUs, summing to 9.7 min.", "r²SCAN single point, 28 runs: from 10 s (48 atoms, 4 k-points) to 19 s (48 atoms, 2×2×2 k-mesh) on 4 vCPUs (AMD EPYC), summing to 6.8 min.", "r²SCAN DFPT permittivity and Born charges with their ground state (16 atoms, 48 k-points, further k-points of its own for the field's response): 14 s on 16 vCPUs (AMD EPYC).", "phono3py and FourPhonon, phonon Boltzmann transport with three-phonon scattering and randomly sampled four-phonon processes, after a fit of force constants to given forces (16 atoms, 441 three-phonon q-points): 4.2 min on 16 vCPUs (AMD EPYC).", "Together these used 4.2 vCPU-hours."]}}